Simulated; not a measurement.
{"fragment": "CO", "formula": "CO", "face": "Ru(10-15)", "about": "Part of a network of reactions for the thermal atomic layer deposition of Ru on itself. The slab was cut from the crystal at rev-vdW-DF2's lattice (a = 2.711, c = 4.276 Å), and is 7.2 Å thick, with its lowest 50% of atoms held. It has narrow (0001) terraces, between steps of both close-packed sorts. In rev-vdW-DF2's tests of this slab with Cl, CO and an adatom, a finer k-mesh than the energies' moved an energy of adsorption by up to 0.01 eV (0.6%), a wider cell (where the site was the same) by 0.01 eV (0.6%), and more held layers by 0.13 eV (7.0%), where the percentages are of those energies' mean size.", "method": "Plane-wave PAW DFT. rev-vdW-DF2 made the structures and vibrations, from starts that learned potentials proposed, and r²SCAN+rVV10, optB88-vdW and RPBE are single points on those structures. optB88-vdW is close kin to rev-vdW-DF2, so their agreement shows little, and RPBE has no dispersion, so it binds large fragments too weakly. A star marks what is adsorbed. Each fragment is alone in its cell on a clean face, where a film that grows is crowded and rough. Energies are electronic, with no zero-point energy unless they say so. The slab is Ru80, with its lowest 40 atoms held, in a cell of 1.35 nm² by 22.5 Å, with a dipole correction. Its k-mesh is 2×2 shifted for structures and 3×3 for energies, which are extrapolated from a Gaussian smearing of 0.2 eV. Each energy had a search for lower electronic states. rev-vdW-DF2's also tested for a magnet, and the other methods have spin only where it found one. Free molecules and solids were relaxed in rev-vdW-DF2 too, in cells and meshes of their own, and each method has one cutoff for them and the slab. Atoms count as bonded within 1.22 times the sum of their covalent radii plus 0.1 Å, and hollows of different stacking aren't told apart. Wavenumbers are with the slab held still, so by the reduced mass the stretch of a bond to one of its atoms is too low, by up to about half where that atom is much the lighter.", "search": "The learned potential PET-MAD relaxed 40 starts, which were made by docking it at random sites. It then tried 16 changes to the lowest. Another learned potential relaxed 48 more starts. DFT relaxed 5 of the proposed structures.", "known_errors": ["Against 9 binding energies of H, O and small molecules on Ru, Rh and Ir, derived from measurements, the mean absolute error was 0.33 eV (29% of the mean size) in rev-vdW-DF2, 0.49 (43%) in r²SCAN+rVV10, 0.33 (29%) in optB88-vdW and 0.29 (25%) in RPBE. In rev-vdW-DF2, all of them were too strong. RPBE's error is mostly that of NH₃ and two alkanes, which it binds too weakly or not at all. In rev-vdW-DF2, 7 differences between them of over 0.2 eV (0.61 on average) were 25% off, and 100% had the right sign. So rev-vdW-DF2 missed our pass mark (0.2 eV and 25%, with differences under 50% off and 85% right in sign). Trends between faces are barely tested. No measured case had a halogen, a precursor or a large ligand, or was on Mo or a compound.", "A random 75 early fragments were searched again, about three times as hard and from another seed. In rev-vdW-DF2 that found a state over 0.1 eV lower (3% of a mean formation energy) in 6 of them, by at most 0.8 eV. The larger ones among them had had about 50 to 65 starts on PET-MAD, where later ones have 112."], "adsorption_energy_eV": {"reaction": "CO(g) → CO*", "rev-vdW-DF2": -2.17, "r²SCAN+rVV10": -2.4, "optB88-vdW": -2.03, "RPBE": -1.42, "range": "0.98 eV, 49% of their mean size (0.37 eV without RPBE)", "signs": "agree"}, "formation_energy_eV": {"reaction": "CH4(g) + H2O(g) → CO* + 3 H2(g)", "rev-vdW-DF2": 0.58, "r²SCAN+rVV10": 0.67, "optB88-vdW": 0.6, "RPBE": 1.3, "range": "0.72 eV, 91% of their mean size (0.09 eV without RPBE)", "signs": "agree"}, "desorption": {"about": "Whole, by detailed balance with an ideal gas, assuming that every collision sticks with no barrier, on 15 sites a nm². It may react sooner. The adsorbate's atoms vibrate harmonically on a rigid slab, with imaginary modes and those under 50 cm⁻¹ raised to that, which understates the entropy of what is loosely bound.", "°C": [200, 300, 400], "rev-vdW-DF2_zero_point_change_on_adsorbing_eV": 0.04, "free_energy_of_adsorption_at_10_Pa_eV": {"rev-vdW-DF2": [-0.96, -0.71, -0.46], "r²SCAN+rVV10": [-1.19, -0.94, -0.69], "optB88-vdW": [-0.82, -0.57, -0.32], "RPBE": [-0.21, 0.04, 0.29]}, "log10_rate_constant_per_s": {"rev-vdW-DF2": [-6.0, -2.1, 0.7], "r²SCAN+rVV10": [-8.5, -4.1, -1.1], "optB88-vdW": [-4.6, -0.9, 1.7], "RPBE": [2.0, 4.5, 6.3], "range": [10.5, 8.6, 7.4], "range_without_RPBE": [3.9, 3.2, 2.8]}}, "in_rev-vdW-DF2": {"bonded": "C to 3 Ru; O to 2 Ru", "bonds_to_the_slab_Å": {"C1–Ru(s)": [2.05, 2.05, 2.08], "O2–Ru(s)": [2.29, 2.29]}, "own_bonds_Å": {"C1–O2": 1.31}, "bader_charge_e": -0.82, "bader_charges_e": {"C1": 0.23, "O2": -1.05}, "work_function_eV": {"clean": 4.87, "with_it": 4.95}, "d_band_centre_of_the_bonded_atoms_when_clean_eV": -1.45, "largest_move_of_a_slab_atom_Å": 0.15, "wavenumbers_cm-1": "215 239 355 407 476 1131", "poses_and_their_eV_above_it_on_the_structures_mesh": [["C to 3 Ru; O to 2 Ru", 0.0], ["C to 2 Ru", 0.05], ["C to 1 Ru", 0.08], ["C to 3 Ru", 0.14], ["C to 1 Ru", 0.15]], "structure_Å": "C1 0.00 0.00 -0.04; O2 0.91 0.10 0.90; Ru(s) 0.05 1.43 -1.51; Ru(s) 0.36 -1.38 -1.51; Ru(s) -1.99 -0.21 -0.62; Ru(s) 2.31 1.60 -0.10; Ru(s) 2.60 -1.07 -0.10"}, "run_times": ["a search for a fragment's poses with the learned potential PET-MAD (82 atoms): 158 s on 16 vCPUs (AMD EPYC).", "relaxations with a learned potential, and not DFT (82 atoms): 15 s on one shared H100.", "rev-vdW-DF2 relaxation of a slab, 6 runs (80 to 82 atoms): 45 to 160 s each on 16 vCPUs (AMD EPYC).", "rev-vdW-DF2 single point on a slab, with a search for lower electronic states, 4 runs (80 to 82 atoms): 29 to 407 s each on 16 vCPUs (AMD EPYC).", "r²SCAN+rVV10 single point on a slab, with a search for lower electronic states, 2 runs (80 to 82 atoms): 156 to 179 s each on 16 vCPUs (AMD EPYC).", "optB88-vdW single point on a slab, with a search for lower electronic states, 2 runs (80 to 82 atoms): 54 to 55 s each on 16 vCPUs (AMD EPYC).", "RPBE single point on a slab, with a search for lower electronic states, 2 runs (80 to 82 atoms): 37 s each on 16 vCPUs (AMD EPYC).", "rev-vdW-DF2 force constants of an adsorbate by finite differences in the DFT code (82 atoms): 193 s on 16 vCPUs (AMD EPYC)."]}